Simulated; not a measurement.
{"formula": "AgBiSn2Te4", "space_group": "P2/m", "property": "plasma frequency and Fermi velocity", "method": {"name": "r²SCAN+rVV10", "program": "The DFT code and BoltzTraP2 26.3.1", "known_error": "In our tests on 28 metals, its plasma frequencies missed the measured ones by 13% in the median and were mostly too high, most of all in the magnets Fe and FeSn, at 1.7 and 2.6 times the measured."}, "notes": ["BoltzTraP2 interpolated the bands from 4862 irreducible k-points. The sums over the Fermi surface are at 300 K, without spin–orbit coupling. The plasma frequency is Drude's, unscreened. All electrons are taken to have one mean free path λ, which isn't calculated. Correlations that make electrons heavier are left out.", "The remaining notes are on the crystal's structure and ground state.", "r²SCAN+rVV10 puts Cu's and Ag's filled d levels too high, so such a compound's gap is typically 0.6 to 1.1 eV too narrow, and can close."], "values": {"plasma_frequency_eV": 1.94, "rms_fermi_velocity_1e5_m_per_s": 5.71, "resistivity_times_mean_free_path_1e-16_ohm_m2": 80.4, "lowest_plasma_frequency_eV": 1.39, "highest_plasma_frequency_eV": 2.3, "resistivity_times_mean_free_path_along_best_axis_1e-16_ohm_m2": 62.8, "resistivity_times_mean_free_path_along_worst_axis_1e-16_ohm_m2": 130}, "structure": {"cell": {"a": 7.591, "b": 4.447, "c": 7.604, "beta": 109.39}, "sites": [["Ag", "1a", 0, 0, 0], ["Bi", "1f", 0, 0.5, 0.5], ["Sn", "1e", 0.5, 0.5, 0], ["Sn", "1g", 0.5, 0, 0.5], ["Te", "2m", 0.2454, 0, 0.76], ["Te", "2n", 0.2414, 0.5, 0.2392]], "relaxed_in": "r²SCAN+rVV10", "starting_structure": "a calculated one from the Alexandria database"}, "ground_state": {"method": "r²SCAN+rVV10", "program": "dft", "energy_above_hull_meV_per_atom": 38, "magnetic_order": "none"}, "notes_on_the_results": {"notes": ["The plasma frequency is 2.30 eV along b, 2.03 at 7° from [101] and 1.39 at 7° from [10−1], with a root mean square of 1.94. On their own k-mesh, these sums have 0.13 states per eV and atom at the Fermi level.", "The resistivity times λ is 62.8 × 10⁻¹⁶ Ω m² along b, 73.1 at 7° from [101] and 130 at 8° from [10−1], with a harmonic mean of 80.4.", "The remaining notes are on the crystal's structure and ground state.", "Spin–orbit coupling takes the ground state's density of states at the Fermi level from 0.12 to 0.19 per eV per atom."]}, "run_times": {"this_property": ["r²SCAN+rVV10 single point with band energies, 11 runs (8 atoms, 200 k-points): from 12 s (bands at 241 k-points) to 55 s (bands at 1,621 k-points) on 16 vCPUs (AMD EPYC), summing to 5.3 min.", "BoltzTraP2, band interpolation and Boltzmann transport, 4 runs (8 atoms, 5 bands): from 4 s (100 irreducible k-points) to 14 s (1,744 irreducible k-points) on 4 vCPUs (AMD EPYC), summing to 31 s.", "BoltzTraP2, band interpolation and Boltzmann transport (8 atoms, 5 bands, 4,862 irreducible k-points): 75 s on 32 vCPUs (AMD EPYC).", "Together these used 2.1 vCPU-hours."]}}